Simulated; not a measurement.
{"formula": "NbVRu", "space_group": "P4/nmm", "property": "optical response and colour of a metal", "method": {"name": "r²SCAN", "program": "dft", "known_error": "In our tests on 21 metals, its reflectance near 633 nm missed the measured one by 4 percentage points in the median, but by 19 to 28 in copper, TiN and AuAl₂, and in an earlier test by 38 in VN."}, "notes": ["The spectrum is that of independent particles, without local fields or spin–orbit coupling. The free electrons' damping isn't calculated, but taken as 0.1 eV. The transitions between bands are smeared by 0.1 eV, and their lifetimes, which would smooth peaks and dips, are left out.", "A reflectance is a flat surface's at normal incidence, and the colour is that of its mirror reflection in daylight. They and ε are means over polarisations. The film is free-standing and has that mean ε, and the sunlight is AM1.5G. The sphere is far smaller than the wavelength, and a value for a range is a mean over photon energy. The dip is the lowest clear local minimum from 390 to 750 nm, and its place is only rough.", "The lowest plasmon is taken as the first energy at which ε₁ rises through zero with an ε₂ under 2, or under 5 if that zero is sharp. The strongest peak of energy loss can lie far higher. Over 8 eV ε₁ often grazes zero, so the plasmon can be many eV wide, and another zero could have counted. Its energy hasn't been tested against measurement."], "structure": {"origin_choice": 2, "cell": {"a": 2.914, "c": 10.627}, "sites": [["Nb", "2c", 0.25, 0.25, 0.1084], ["V", "2c", 0.25, 0.25, 0.4256], ["Ru", "2c", 0.25, 0.25, 0.7071]], "relaxed_in": "r²SCAN", "starting_structure": "a calculated one from the Alexandria database"}, "values": {"unscreened_plasma_energy_of_free_electrons_eV": 4.72, "least_unscreened_plasma_energy_over_polarisations_eV": 2.63, "polarisation_of_plasmon_and_onset": "across c", "lowest_plasmon_eV": 10.48, "interband_onset_eV": null, "reflectance_percent": {"450 nm": 62, "550 nm": 60, "633 nm": 56, "650 nm": 56}, "permittivity_at_633_nm": {"ε1": 12, "ε2": 30}, "dip_in_reflectance": {"wavelength_nm": 660, "reflectance_percent": 56}, "interband_ε2": {"0.5 eV": 95, "0.75 eV": 58, "1 eV": 49, "1.25 eV": 39, "1.5 eV": 32, "2 eV": 31, "3 eV": 31, "5 eV": 13}, "colour_CIELAB": {"L*": 82, "a*": -2, "b*": -2, "C*": 3}, "sunlight_absorbed_by_an_opaque_piece_percent": 37, "daylight_through_a_10_nm_film_percent": 11, "width_of_hyperbolic_range_eV": 0.0, "absorption_of_a_small_sphere_in_water_um2_per_um3": {"400 to 700 nm": 7.4, "700 to 1350 nm": 3.9}, "mean_interband_ε2_from_800_to_2500_nm": 51}, "ground_state": {"method": "r²SCAN", "program": "dft", "energy_above_hull_meV_per_atom": 70, "magnetic_order": "none"}, "notes_on_the_results": {"notes": ["The free electrons' plasma energy is 4.72 eV (5.5 across c and 2.6 along c). The plasmon is given for light polarised across c, where the crystal conducts best. That polarisation's ε₁ first rises through zero at 1.54 eV, but with an ε₂ of 27 that is too damped to count as a plasmon. The lowest zero that is sharp, or has little loss, is the plasmon at 10.48 eV.", "Up to 8 eV, the mean ε₂ of the transitions between bands has a local peak of 36 at 2.2 eV. For light polarised across c, the ε₂ of the transitions between bands is already over 1 at 0.3 eV, the lowest energy that is looked at, so no onset is given. A clear window, in which it stays under 1 just above the plasmon, is looked for only where the plasmon lies under 5 eV.", "The absorption of a small sphere of it in water has no strong, clear peak between 0.5 and 5 eV, but rises to 32 μm² per μm³ by 5 eV. The sphere's plasmon needs ε₁ near −3.5 and a small ε₂.", "From 0.3 eV, the lowest energy that is looked at, to 1.53 eV, ε₁ is negative for one polarisation and positive for another, and that is the widest of several such stretches. But to count as hyperbolic it has to be larger in size than ε₂ in both, and no such range is 0.05 eV wide. Within that stretch it comes nearest at 0.80 eV, where ε is −37 + 59i across c and 24 + 60i along c."]}, "run_times": {"this_property": ["r²SCAN single point with independent-particle optics (6 atoms, 676 k-points, 338-point k-mesh for the optics, 102 bands, k·p interpolation between the k-points): 69 s on 4 vCPUs (AMD EPYC)."]}}